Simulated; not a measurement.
{"formula": "Y2Ir3GaSi4", "space_group": "P-4m2", "property": "plasma frequency and Fermi velocity", "method": {"name": "r²SCAN", "program": "The DFT code and BoltzTraP2 26.3.1", "known_error": "In our tests on 28 metals, its plasma frequencies missed the measured ones by 13% in the median and were mostly too high, most of all in the magnets Fe and FeSn, at 1.7 and 2.6 times the measured."}, "notes": ["BoltzTraP2 interpolated the bands from 315 irreducible k-points. The sums over the Fermi surface are at 300 K, without spin–orbit coupling. The plasma frequency is Drude's, unscreened. All electrons are taken to have one mean free path λ, which isn't calculated. Correlations that make electrons heavier are left out."], "structure": {"cell": {"a": 4.083, "c": 10.1}, "sites": [["Y", "2g", 0, 0.5, 0.2559], ["Ir", "1a", 0, 0, 0], ["Ir", "2g", 0, 0.5, 0.6246], ["Ga", "1b", 0.5, 0.5, 0], ["Si", "1c", 0.5, 0.5, 0.5], ["Si", "1d", 0, 0, 0.5], ["Si", "2g", 0, 0.5, 0.8567]], "relaxed_in": "r²SCAN", "starting_structure": "a calculated one from the Alexandria database"}, "values": {"plasma_frequency_eV": 4.47, "rms_fermi_velocity_1e5_m_per_s": 5.34, "resistivity_times_mean_free_path_1e-16_ohm_m2": 13.9, "lowest_plasma_frequency_eV": 2.53, "highest_plasma_frequency_eV": 5.17, "resistivity_times_mean_free_path_along_best_axis_1e-16_ohm_m2": 10.6, "resistivity_times_mean_free_path_along_worst_axis_1e-16_ohm_m2": 37.1}, "ground_state": {"method": "r²SCAN", "program": "dft", "energy_above_hull_meV_per_atom": 87, "magnetic_order": "none"}, "notes_on_the_results": {"notes": ["The plasma frequency is 5.17 eV in the ab plane and 2.53 along c, with a root mean square of 4.47. On their own k-mesh, these sums have 0.45 states per eV and atom at the Fermi level.", "The resistivity times λ is 10.6 × 10⁻¹⁶ Ω m² in the ab plane and 37.1 along c, with a harmonic mean of 13.9."]}, "run_times": {"this_property": ["r²SCAN single point with band energies (10 atoms, 256 k-points, bands at 56 k-points): 20 s on 4 vCPUs (AMD EPYC).", "r²SCAN single point with band energies, 4 runs (10 atoms, 256 k-points): from 11 s (bands at 135 k-points) to 20 s (bands at 320 k-points) on 16 vCPUs (AMD EPYC), summing to 58 s.", "BoltzTraP2, band interpolation and Boltzmann transport, 3 runs (10 atoms, 7 bands): from 3 s (56 irreducible k-points) to 5 s (315 irreducible k-points) on 4 vCPUs (AMD EPYC), summing to 13 s.", "Together these used 18 vCPU-minutes."]}}